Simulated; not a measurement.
{"formula": "Y2RhGa3", "space_group": "Cm", "property": "surface energy and work function", "of": {"face": "(2 0 -1)", "terminations": ["Y, with Ga at 0.18 Å beneath it as cut", "Y, with Ga at 0.09 Å beneath it as cut"]}, "method": {"name": "r²SCAN on a slab", "program": "dft", "known_error": "In our r²SCAN tests, work functions were 0.2 eV too low on average and up to 0.7 (37 faces of 16 crystals), and five elements' mean surface energies within 21% of measurement; compounds' are untested."}, "notes": ["The surface stress is rough: in our test on one face of a metal, it went from 0.8 to 1.9 N/m with the mesh and the thickness.", "The cut breaks 21.9 Y–Ga (3.10 to 3.28 Å), 4.4 Ga–Ga (2.74 Å), 4.4 Y–Rh (3.04 Å) and 4.4 Y–Y (3.69 Å) bonds per nm², for the two new faces together.", "The slab's two sides differ, so its energy and stress are their means, and any pair of numbers is in the order of the terminations.", "The slab is bare and stoichiometric. A learned potential (PET-OMat) chose its cut and starting positions, from which r²SCAN relaxed it, with its middle held. A reconstruction may have been missed, and no other thickness was tried."], "values": {"mean_surface_energy_J_per_m2": 1.01, "work_function_eV": [3.32, 3.21], "mean_tensile_surface_stress_averaged_over_directions_N_per_m": 1.1, "outer_atoms_move_out_from_slab_middle_A": [{"Y": -0.19}, {"Y": 0.0}]}, "structure": {"cell": {"a": 10.394, "b": 4.277, "c": 7.095, "beta": 131.55}, "sites": [["Y", "2a", 0, 0, 0], ["Y", "2a", 0.094, 0, 0.6014], ["Rh", "2a", 0.3865, 0, 0.6016], ["Ga", "2a", 0.3807, 0, 0.2087], ["Ga", "2a", 0.7029, 0, 0.0015], ["Ga", "2a", 0.7162, 0, 0.4158]], "relaxed_in": "r²SCAN", "starting_structure": "a calculated one from the Alexandria database", "slab": {"atoms": 18, "thickness_A": 15.5, "surface_cell": {"a": 4.28, "b": 5.75, "gamma": 111.9}}}, "ground_state": {"method": "r²SCAN", "program": "dft", "energy_above_hull_meV_per_atom": 37, "magnetic_order": "none"}, "run_times": {"this_property": ["The learned potential PET-OMat, first guess at the structure, which DFT may not use (6 atoms): 9 s on 4 vCPUs (AMD EPYC).", "The learned potential PET-OMat, screening and relaxations of candidate slabs, 3 runs (at most 112 atoms): from 37 s (1 face) to 3.3 min (14 faces) on 16 vCPUs, summing to 4.7 min.", "r²SCAN relaxation in a fixed cell, 4 runs (cell with vacuum): from 23 s (18 atoms, 81 k-points, 5 steps) to 2.0 min (48 atoms, 27 k-points, 6 steps) on 16 vCPUs, summing to 4.7 min.", "r²SCAN single point, 8 runs: from 33 s (6 atoms, 13×13×13 k-mesh) to 3.3 min (48 atoms, 52 k-points, cell with vacuum) on 16 vCPUs (Intel Xeon), summing to 9.0 min.", "Together these used 4.9 vCPU-hours.", "These runs were for 4 cuts of its faces together."]}}